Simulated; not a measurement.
{"property": "core-level binding energies and their shifts (XPS)", "surface": "hydroxylated anatase TiO₂(001), with 4.7 terminal OH per nm²", "species": "Hf(NMe2)4 (tetrakis(dimethylamido)hafnium), after a reaction on the surface. It has become C8H25HfN4 (with H from the slab, bonded to the surface's O and Ti). Within the slab 1 O–H bond opened.", "structure_from": "r²SCAN+rVV10 in our DFT code relaxed it, after a search with a learned potential. That search was for the whole adsorbate and met this product on the way, so other products may lie lower, and the barrier to it wasn't calculated. In that functional it lies at -2.61 eV from the clean slab and the free adsorbate.", "series": ["Core levels of the products of the adsorption of compounds of Hf on hydroxylated anatase TiO₂(001), with 4.7 terminal OH per nm², changing the ligands", "Core levels of the products of the adsorption of the compounds M(NMe2)4 on hydroxylated anatase TiO₂(001), with 4.7 terminal OH per nm², changing the central atom M", "Core levels of the products of the adsorption of Hf(NMe2)4 on hydroxylated crystalline oxides, changing the oxide", "Core levels of the products of the adsorption of Hf(NMe2)4 on anatase TiO₂(001), changing how the surface is ended"], "slab": "The slab was cut from the bulk crystal, with 4 trilayers, of which the lowest 2 are held. Split water has opened every third row of its Ti–O–Ti bridges, at places that were sought with the learned potential PET-MAD and ranked in r²SCAN+rVV10. Its back has the same ending, which is held too. Here its cell has 36 H, 78 O, 36 Ti, Hf, 8 C and 4 N in all, on 1.28 nm², which makes 0.78 of the added species per nm². The spacing of the opened rows is this cell's, and the slab leaves out the real clean face's reconstruction. One OH in six gives no hydrogen bond.", "definition": "A binding energy is the energy that takes one electron out of that atom's core shell, with the other electrons relaxed and the nuclei held, as in the main line of an X-ray photoelectron spectrum (XPS). It counts from the clean face's vacuum level, with the substrate's own lines held where they are on the clean face, as spectra are aligned in practice. A measured spectrum counts from the sample's Fermi level, and so lies several eV lower, so it's the distances between the lines here, the substrate's included, that compare with one. A shift is this line less the other, so that a positive one is a higher binding energy. Its initial-state part is the change in the depth of the shell's Kohn–Sham level without a hole, and its final-state part is the rest, which is negative where the hole is better screened. Satellites, multiplets and vibrations are left out.", "method": "Plane-wave PAW DFT in VASP 6.6.1, in r²SCAN, HSE06 and PBEsol, all on that one structure, with a cutoff of 450 eV, real-space projectors, Gaussian smearing of 0.05 eV, a shifted 2×2 mesh, and the Coulomb kernel cut off across the vacuum. The PAW files are H, O, Ti_sv, Hf_sv_GW, C and N_GW. Each energy is the difference of two self-consistent total energies, with and without the hole (ΔSCF). The hole is spherical and has no spin, and the rest of the core is frozen. The runs have no spin. The electron leaves the slab. Our own classical correction turns the thin slab, with a hole in every cell, into a thick solid with one hole. It treats the hole as a charge in a layered dielectric (after Komsa and Pasquarello, Phys. Rev. Lett. 110, 095505, 2013), whose permittivity is the slab's own answer to a field in r²SCAN. With a hole the bands' fillings are held, with few or no empty bands, so VASP's warnings of too few bands and of their order are expected. The energy is minimised until a step gains under 3 meV, or for at most 16 steps (twice, if those still gain over 30), in PBEsol from the ground state's orbitals, and then in each other functional from the last one's. That aims at the state which grows out of the ground state, though where the hole pulls an empty level down, electrons can drift into it. HSE06 took one point of that mesh, plus r²SCAN's change from there to the whole mesh. Charges are Bader's, from critic2, and count the hole's own. They're only a rough guide to a shift, since a hole makes its atom's basin swell, and the border between two atoms of one element moves easily. So a species' gain of Bader electrons overstates what the hole draws from the slab, most of all where its atom is bonded to the surface. A bond here is a distance within about 0.4 Å of the sum of two covalent radii.", "scale": "The calculation gives only differences, so each functional is made to match one measured line of each element, which no shift depends on: Hf 4f7/2 at 14.2 eV from the Fermi level in hafnium (as given by the X-Ray Data Booklet), with HSE06 made to match r²SCAN on HfCl4 gas instead; N 1s at 405.52 eV in NH3 gas (as given by Jana and Herbert, 2023); C 1s at 290.84 eV in CH4 gas (as given by Wang and Chong, 2025); Ti 2p3/2 at 453.8 eV from the Fermi level in titanium (as given by the X-Ray Data Booklet), with HSE06 made to match r²SCAN on TiCl4 gas instead; O 1s at 539.9 eV in H2O gas (as given by Ozaki et al., 2016). ", "known_errors": "Our lab check was on OH, water and small molecules on oxides, half of them on TiO₂. r²SCAN missed 14 measured shifts between two lines of one element in one sample by 0.30 eV on average, or 11% of their mean size (HSE06 by 0.31 eV and PBEsol by 0.29 eV), and by 1.1 at most, and had the right sign in 14 of the 14 of 0.2 eV or more. It missed 4 distances between lines of unlike elements by 0.34 eV on average, or 0.16% (HSE06 by 0.26 eV and PBEsol by 0.53 eV), and by 0.5 at most. That met our own marks. It had no case like this one, with such a species on this sort of substrate, so these values' errors may be larger. A transition metal's own line in a compound is less sure: r²SCAN missed 6 measured shifts of Ti, Cr, Fe and Co between gases by 0.45 eV on average, or 18% (HSE06 by 0.30 eV). The scale of Hf and Ti is set in a metallic crystal, and carries over to other materials less well. On such scales r²SCAN's binding energies of gases were off from measurements by -0.1 to +0.1 eV for Sn, -1.2 to -0.3 eV for Ti, -1.1 to -0.3 eV for Cr, +0.3 to +0.4 eV for Fe and +0.2 to +0.9 eV for Co (at most 0.3%), and no other element was tested. A distance between such a line and another element's has that error too, and shifts between like compounds should be surer. On the molecules by which we chose the PAW files, r²SCAN's shifts differed on average from those of all-electron PySCF, whose whole core relaxes, by 0.04 eV for Hf (2%; 3 molecules; 0.25 eV in the final-state part alone), 0.04 eV for N (1%; 8 molecules; 0.02 eV in the final-state part alone), 0.05 eV for C (1%; 10 molecules; 0.03 eV in the final-state part alone), 0.09 eV for Ti (3%; 3 molecules; 0.10 eV in the final-state part alone) and 0.03 eV for O (2%; 8 molecules; 0.05 eV in the final-state part alone). In tests on a few insulators and semiconductors, a line moved by 0.03 eV on average and 0.16 at most with the holes twice as far apart, at the same coverage (21 holes, in PBEsol); by 0.03 eV on average and 0.10 at most with a thicker slab (9 holes, in PBEsol); by 0.01 eV on average and 0.08 at most with a finer k-mesh (15 holes, in PBEsol); by 0.03 eV on average and 0.13 at most with a cutoff of 600 eV and exact projectors (9 holes, in r²SCAN). Between our thin slabs of one compound, the distance of the substrate's own lines from each other varies by up to about 0.4 eV (0.7 in SrTiO₃). No shift of a surface species from a free molecule was checked against measurements, and such a one also has the error of the face's vacuum level. The lines are for this coverage, and include the field of the species in the other cells. In three PBEsol tests outside metals, a quarter of the coverage moved a line by 0.14 to 0.37 eV, or 14 to 27% of the species' change to the vacuum level. A line also depends on its structure: bonds 0.02 Å shorter moved one molecule's Hf 4f by 0.22 eV.", "substrate": {"about": "Its own lines are of a hole on one atom near the clean slab's middle, which is only 5 Å under its outermost atoms, moved by their initial-state shifts to the mean of that element's atoms there.", "binding_energy_eV": {"Ti 2p3/2": {"r²SCAN": 463.5, "HSE06": 463.84, "PBEsol": 463.03}, "O 1s": {"r²SCAN": 535.65, "HSE06": 535.76, "PBEsol": 535.69}}, "standard_deviation_of_those_atoms'_levels_in_r²SCAN_eV": {"Ti": 0.06, "O": 0.12}, "electronic_permittivity_in_the_slab's_middle_in_r²SCAN": 5.7, "change_of_the_vacuum_level_from_the_clean_face's_in_r²SCAN_eV": -1.04}, "lines": [{"line": "Hf 4f7/2", "atom": "Hf1", "which_is": "Hf in C8H25HfN4, bonded to 4 N, and to 2 O of the surface", "atoms_like_it_with_itself": 1, "bond_lengths_ang": {"N": [2.02, 2.06, 2.36, 2.5], "surface O": [2.19, 2.23]}, "height_over_the_clean_face's_outermost_heavy_atom_ang": 1.2, "binding_energy_eV": {"r²SCAN": 21.4, "HSE06": 21.43, "PBEsol": 21.04}, "shifts": [{"from": "free Hf(NMe2)4's Hf bonded to 4 N", "eV": {"r²SCAN": 1.21, "HSE06": 1.24, "PBEsol": 1.12}, "initial-state_part_in_r²SCAN_eV": 2.27, "final-state_part_in_r²SCAN_eV": -1.06}], "in_r²SCAN": {"bader_charge_without_and_with_the_hole_e": [2.44, 2.45], "species'_gain_of_bader_electrons_with_the_hole": 0.3, "correction_for_the_hole's_images_already_included_eV": 2.88}}, {"line": "N 1s", "atom": "N2", "which_is": "N in C8H25HfN4, bonded to 2 C and Hf, and to Ti of the surface", "atoms_like_it_with_itself": 1, "bond_lengths_ang": {"C": [1.47, 1.47], "Hf": [2.36], "surface Ti": [2.17]}, "height_over_the_clean_face's_outermost_heavy_atom_ang": 0.7, "binding_energy_eV": {"r²SCAN": 403.15, "HSE06": 403.3, "PBEsol": 403.29}, "shifts": [{"from": "free Hf(NMe2)4's N bonded to 2 C and Hf", "eV": {"r²SCAN": 0.2, "HSE06": 0.3, "PBEsol": 0.16}, "initial-state_part_in_r²SCAN_eV": 1.69, "final-state_part_in_r²SCAN_eV": -1.49}], "in_r²SCAN": {"bader_charge_without_and_with_the_hole_e": [-1.25, -1.2], "species'_gain_of_bader_electrons_with_the_hole": 0.29, "correction_for_the_hole's_images_already_included_eV": 2.75}}, {"line": "C 1s", "atom": "C3", "which_is": "C in C8H25HfN4, bonded to 3 H and N", "atoms_like_it_with_itself": 8, "bond_lengths_ang": {"H": [1.09, 1.1, 1.1], "N": [1.45]}, "height_over_the_clean_face's_outermost_heavy_atom_ang": 1.5, "binding_energy_eV": {"r²SCAN": 290.66, "HSE06": 290.7, "PBEsol": 290.59}, "shifts": [{"from": "free Hf(NMe2)4's C bonded to 3 H and N (the mean of 8 such atoms, at 290.92 eV in r²SCAN, which lie from 290.85 to 290.98)", "eV": {"r²SCAN": -0.26, "HSE06": -0.24, "PBEsol": -0.31}, "initial-state_part_in_r²SCAN_eV": 0.99, "final-state_part_in_r²SCAN_eV": -1.25}], "in_r²SCAN": {"bader_charge_without_and_with_the_hole_e": [0.4, -0.77], "species'_gain_of_bader_electrons_with_the_hole": 0.13, "range_of_the_like_atoms'_initial-state_shifts_from_this_one_eV": [-0.28, 0.15], "correction_for_the_hole's_images_already_included_eV": 2.87}}, {"line": "N 1s", "atom": "N4", "which_is": "N in C8H25HfN4, bonded to H, 2 C and Hf", "atoms_like_it_with_itself": 1, "bond_lengths_ang": {"H": [1.02], "C": [1.47, 1.48], "Hf": [2.5]}, "height_over_the_clean_face's_outermost_heavy_atom_ang": 1.9, "binding_energy_eV": {"r²SCAN": 405.1, "HSE06": 405.18, "PBEsol": 405.15}, "shifts": [{"from": "free Hf(NMe2)4's N bonded to 2 C and Hf", "eV": {"r²SCAN": 2.15, "HSE06": 2.18, "PBEsol": 2.02}, "initial-state_part_in_r²SCAN_eV": 2.62, "final-state_part_in_r²SCAN_eV": -0.47}], "in_r²SCAN": {"bader_charge_without_and_with_the_hole_e": [-1.19, -1.2], "species'_gain_of_bader_electrons_with_the_hole": 0.12, "correction_for_the_hole's_images_already_included_eV": 2.94}}, {"line": "N 1s", "atom": "N5", "which_is": "N in C8H25HfN4, bonded to 2 C and Hf", "atoms_like_it_with_itself": 2, "bond_lengths_ang": {"C": [1.45, 1.45], "Hf": [2.06]}, "height_over_the_clean_face's_outermost_heavy_atom_ang": 2.1, "binding_energy_eV": {"r²SCAN": 402.97, "HSE06": 403.01, "PBEsol": 403.11}, "shifts": [{"from": "free Hf(NMe2)4's N bonded to 2 C and Hf", "eV": {"r²SCAN": 0.01, "HSE06": 0.01, "PBEsol": -0.02}, "initial-state_part_in_r²SCAN_eV": 1.05, "final-state_part_in_r²SCAN_eV": -1.04}], "in_r²SCAN": {"bader_charge_without_and_with_the_hole_e": [-1.28, -1.2], "species'_gain_of_bader_electrons_with_the_hole": 0.18, "range_of_the_like_atoms'_initial-state_shifts_from_this_one_eV": [0.0, 0.25], "correction_for_the_hole's_images_already_included_eV": 2.95}}, {"line": "Ti 2p3/2", "atom": "Ti6", "which_is": "surface Ti bonded to 5 O, and to N of the species", "atoms_like_it_with_itself": 1, "bond_lengths_ang": {"O": [1.8, 1.91, 1.97, 1.98, 2.16], "species N": [2.17]}, "height_over_the_clean_face's_outermost_heavy_atom_ang": -1.4, "doubt": "Its energy was slow to settle, probably as electrons drifted into a level that the hole pulls down. So every functional's value may include some or all of that transfer, and a measured line may be split, or lie higher. ", "binding_energy_eV": {"r²SCAN": 463.03, "HSE06": 463.37, "PBEsol": 462.75}, "shifts": [{"from": "the substrate's own line", "eV": {"r²SCAN": -0.47, "HSE06": -0.47, "PBEsol": -0.29}, "initial-state_part_in_r²SCAN_eV": -0.26, "final-state_part_in_r²SCAN_eV": -0.21}], "in_r²SCAN": {"bader_charge_without_and_with_the_hole_e": [2.29, 2.04], "correction_for_the_hole's_images_already_included_eV": 2.72}}, {"line": "O 1s", "atom": "O7", "which_is": "surface O bonded to 2 Ti, and to Hf of the species", "atoms_like_it_with_itself": 1, "bond_lengths_ang": {"Ti": [1.8, 1.97], "species Hf": [2.19]}, "height_over_the_clean_face's_outermost_heavy_atom_ang": -0.9, "binding_energy_eV": {"r²SCAN": 536.25, "HSE06": 536.33, "PBEsol": 536.28}, "shifts": [{"from": "the substrate's own line", "eV": {"r²SCAN": 0.6, "HSE06": 0.57, "PBEsol": 0.6}, "initial-state_part_in_r²SCAN_eV": 0.27, "final-state_part_in_r²SCAN_eV": 0.33}], "in_r²SCAN": {"bader_charge_without_and_with_the_hole_e": [-1.19, -0.75], "correction_for_the_hole's_images_already_included_eV": 2.63}}, {"line": "O 1s", "atom": "O8", "which_is": "surface O bonded to Ti, and to Hf of the species", "atoms_like_it_with_itself": 1, "bond_lengths_ang": {"Ti": [1.76], "species Hf": [2.23]}, "hydrogen_bonds": ["accepted from O, 1.66 Å from the H"], "height_over_the_clean_face's_outermost_heavy_atom_ang": 0.1, "binding_energy_eV": {"r²SCAN": 535.46, "HSE06": 535.51, "PBEsol": 535.58}, "shifts": [{"from": "the substrate's own line", "eV": {"r²SCAN": -0.19, "HSE06": -0.24, "PBEsol": -0.11}, "initial-state_part_in_r²SCAN_eV": -0.44, "final-state_part_in_r²SCAN_eV": 0.25}], "in_r²SCAN": {"bader_charge_without_and_with_the_hole_e": [-1.14, -0.73], "correction_for_the_hole's_images_already_included_eV": 2.66}}], "agreement_of_the_functionals": {"shifts_whose_sign_they_agree_on": 7, "shifts_whose_sign_they_disagree_on": 0, "other_shifts_within_0.1_eV_of_zero_in_one_or_more": 1, "their_mean_span": "0.11 eV, or 17% of the shifts' mean size"}, "clean_face's_top_atoms'_binding_energies_in_r²SCAN_eV": ["O bonded to H and Ti, 0.1 Å deep: 536.17", "O bonded to H and Ti, 0.1 Å deep: 536.97", "Ti bonded to 5 O, 1.7 Å deep: 463.21", "O bonded to 2 Ti, 0.9 Å deep: 535.73", "O bonded to 3 Ti, 1.9 Å deep: 535.79", "O bonded to 3 Ti, 3.5 Å deep: 535.63"], "structure": {"about": "In Å, with z along the outward normal. The atoms with lines are numbered, and the rest of the species and the slab's nearest atoms follow.", "cell_ang": [[11.325, 0.0, 0.0], [0.0, 11.325, 0.0], [0.0, 0.0, 26.0]], "atoms": ["Hf1 0.00 0.00 0.00", "N2 1.01 -2.09 -0.45", "C3 -2.21 -2.13 0.32", "N4 -1.42 1.93 0.73", "N5 -1.46 -1.08 0.96", "Ti6 0.65 -2.28 -2.58", "O7 0.33 -0.39 -2.13", "O8 0.52 1.88 -1.07", "H -1.55 2.33 -0.19", "C -1.89 -0.94 2.34", "H -2.22 -3.06 0.91", "H -3.26 -1.84 0.15", "H -1.78 -2.39 -0.65", "H -2.98 -0.80 2.42", "H -1.41 -0.10 2.83", "H -1.65 -1.85 2.91", "C 2.44 -1.78 -0.24", "C 0.72 -3.26 0.38", "H 2.73 -0.86 -0.73", "H 2.65 -1.68 0.83", "H 3.07 -2.60 -0.61", "H -0.25 -3.68 0.16", "H 0.76 -2.99 1.45", "H 1.46 -4.05 0.21", "C -2.77 1.80 1.31", "C -0.65 2.92 1.51", "H -3.31 1.00 0.81", "H -3.33 2.73 1.20", "H -2.69 1.57 2.37", "H 0.31 3.10 1.04", "H -1.20 3.87 1.58", "H -0.48 2.53 2.51", "C 2.53 1.27 1.21", "N 1.36 0.43 1.42", "C 1.42 -0.20 2.73", "H 2.50 1.76 0.24", "H 2.60 2.04 1.99", "H 3.46 0.68 1.26", "H 0.63 -0.93 2.86", "H 2.38 -0.72 2.87", "H 1.34 0.54 3.53", "H 0.69 3.53 -1.16", "Ti 0.59 1.29 -2.72", "O 0.56 -4.04 -2.24", "O 2.47 -2.14 -3.15", "O -1.23 -2.25 -3.19", "O 0.63 -2.15 -4.73", "O 4.41 -0.50 -2.13", "O 7.77 2.34 -1.45", "O 4.44 -3.85 -2.17", "H 8.11 3.87 -1.17", "O -3.19 -3.84 -2.16", "Ti -3.12 -2.17 -2.90", "O 0.84 4.48 -1.36", "Ti 4.40 -2.16 -2.89", "O -3.03 -0.47 -2.16", "H 6.81 2.33 -1.25", "O 4.73 2.25 -1.35", "O -1.31 1.63 -3.17", "O 2.49 1.44 -3.14", "H 4.51 3.22 -1.26", "O 8.22 4.86 -1.13", "Ti 2.43 -2.16 -5.16", "Ti -1.18 -2.16 -5.16", "H 3.10 4.63 -1.09"]}, "run_times": ["the ground state of a slab in VASP, in PBEsol and then r²SCAN, with its answer to a field (163 atoms): 2,475 s on 16 vCPUs (AMD EPYC).", "the ground state of a slab in VASP, in PBEsol and then r²SCAN and then HSE06 (163 atoms): 5,577 s on 16 vCPUs (AMD EPYC).", "a core hole of a slab in VASP, in PBEsol and then r²SCAN, 8 runs (163 atoms): 717 to 1,767 s each on 16 vCPUs (AMD EPYC).", "a core hole of a slab in VASP, in PBEsol and then r²SCAN and then HSE06, 8 runs (163 atoms): 2,426 to 4,716 s each on 16 vCPUs (AMD EPYC, Intel Xeon)."]}